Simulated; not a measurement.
{"material": "amorphous Si₃₇B₃₅Al₂₈ oxide", "nominal_atomic_percent": {"Al": 10.43, "B": 13.04, "O": 62.76, "Si": 13.78}, "how_its_cells_were_made": "The learned potential PET-MAD-S 1.6 cooled 6 melts of about 102 atoms (starting temperature 4200 to 4400 K) at 120 K/ps, with its pressure corrected to DFT's, to 45% of their starting temperature, and then to 300 K in a few ps. VASP, in r²SCAN+rVV10 without spin, then relaxed each glass's atoms and volume at 0 K. Springs kept the hot anions from pairing. So fast a quench leaves more disorder than a real glass has, and the composition may really crystallise or unmix.", "caution": "Some of these results are doubtful; see the notes after them.", "cell": "Number 5 of 6. One cell's values scatter about the glass's.", "atoms_in_the_cell": {"Al": 10, "B": 14, "O": 64, "Si": 14}, "structure": {"method": "A learned potential's quench, last relaxed in r²SCAN+rVV10 by our DFT code.", "cubic_cell_side_angstrom": 11.105, "positions_angstrom": {"Al": [[8.15, 2.2, 0.01], [9.94, 4.22, 9.43], [5.06, 6.36, 4.49], [1.86, 8.81, 7.03], [1.6, 3.76, 1.79], [7.78, 11.01, 9.04], [9.06, 10.4, 4.4], [6.07, 4.4, 10.26], [0.61, 10.46, 5.28], [1.45, 2.71, 9.84]], "B": [[5.21, 3.81, 6.01], [7.88, 2.61, 8.58], [9.24, 8.2, 1.22], [5.38, 7.08, 10.12], [7.1, 3.05, 4.59], [6.27, 5.44, 1.9], [10.05, 3.27, 1.06], [9.45, 6.76, 8.66], [9.93, 1.15, 2.42], [7.12, 8.87, 10.9], [0.98, 1.54, 3.54], [9.43, 5.56, 6.66], [3.8, 10.8, 0.26], [9.33, 3.64, 5.18]], "O": [[9.32, 5.83, 9.6], [2.53, 2.21, 8.57], [9.41, 7.94, 2.59], [6.54, 3.2, 3.34], [6.77, 1.92, 0.94], [8.86, 6.53, 7.4], [5.93, 6.04, 2.94], [8.14, 8.82, 0.76], [4.48, 3.28, 7.06], [9.95, 0.06, 5.76], [1.04, 7.4, 3.01], [0.26, 9.64, 6.93], [5.97, 7.54, 5.34], [5.6, 9.24, 3.4], [9.37, 3.55, 11.02], [9.14, 0.27, 2.99], [1.62, 7.23, 6.42], [2.93, 9.01, 8.31], [9.39, 2.13, 1.59], [10.68, 3.36, 5.03], [0.51, 4.06, 9.47], [10.21, 7.9, 8.87], [4.45, 10.42, 1.39], [6.4, 3.15, 5.73], [4.06, 7.5, 10.14], [10.75, 9.47, 4.11], [10.48, 7.01, 4.88], [3.68, 11.05, 3.86], [8.95, 0.78, 10.28], [8.46, 2.77, 4.62], [11.02, 3.96, 1.62], [4.63, 3.51, 10.49], [2.39, 5.21, 2.23], [4.45, 2.52, 1.9], [3.03, 9.91, 10.73], [8.73, 10.04, 7.94], [3.48, 0.97, 6.39], [5.73, 5.92, 9.54], [2.34, 2.97, 0.41], [1.58, 2.88, 3.49], [1.16, 0.87, 4.65], [1.42, 7.95, 10.18], [4.81, 4.88, 5.33], [9.02, 3.26, 8.23], [7.43, 1.39, 8.2], [7.66, 9.63, 4.97], [10.83, 5.38, 6.83], [2.33, 9.84, 5.65], [6.32, 7.77, 10.86], [5.09, 10.02, 5.82], [7.23, 3.15, 9.76], [6.93, 9.95, 10.1], [2.04, 3.18, 6.15], [10.68, 0.64, 8.28], [6.01, 0.69, 3.1], [1.35, 5.3, 4.67], [10.31, 7.84, 0.46], [3.47, 6.92, 3.99], [6.62, 4.85, 0.84], [10.84, 10.02, 10.27], [0.22, 1.21, 2.48], [8.81, 4.78, 5.74], [3.88, 0.97, 10.9], [0.42, 1.48, 10.59]], "Si": [[1.15, 3.62, 4.95], [6.15, 9.07, 4.94], [10.7, 7.92, 3.56], [3.14, 2.39, 7.12], [3.7, 10.78, 5.46], [2.19, 6.3, 3.35], [3.94, 2.49, 0.34], [10.98, 8.41, 10.21], [0.52, 6.32, 5.82], [10.55, 0.46, 9.9], [5.98, 2.09, 2.31], [10.06, 10.61, 7.3], [2.91, 8.57, 9.84], [4.92, 10.6, 2.9]]}}, "density": {"method": "The volume that VASP's r²SCAN+rVV10 gave after the learned potential's quench.", "known_error": "It was 4% from the measured density (root mean square) in 45 oxide glasses and dense films.", "g_per_cm3": 2.23}, "thermal_conductivity": {"method": "Calculated by the harmonic theory of Allen and Feldman, in r²SCAN+rVV10 without spin, by our plane-wave PAW DFT code. That relaxed the cell's atoms again at its volume, to 0.003 eV/Å, and found its force constants by perturbation theory, at 500 eV and Γ. They were interpolated to 4×4×4 wavevectors, with the long-ranged forces of the Born charges. A mode's diffusivity sums its couplings to the others by the heat flux, and we gave that sum's delta function a Gaussian's standard deviation of 1.6 meV, which is four spacings of the lower half of the modes. The modes have Bose–Einstein statistics, and the structure is frozen at every temperature. Anharmonicity, the long free paths of sound waves, any electrons' heat and a film's interfaces are left out.", "known_error": "It usually reads low, and it failed its check on films. For about 55 bulk oxide glasses at room temperature, it gave a median 0.8 of the measured value, and 0.65 to 1.1 for eight in ten. About a quarter of those were measured as diffusivities, which we multiplied by our own heat capacities. For 19 oxide and nitride films the median was 0.8 too, but that range was 0.5 to 1.6, and it predicted the changes between one laboratory's films no better than assuming none. In–Zn and In–Ga–Zn oxides read 0.45 to 0.75, and no oxide of Hf or Zr could be checked. Other temperatures are nearly unchecked, and the cold values can be much lower still, as Si₃N₄'s was at 100 K.", "at_300_k_w_per_m_k": 0.702, "along_x_y_and_z_at_300_k_w_per_m_k": [0.759, 0.745, 0.602], "by_temperature_w_per_m_k": {"100 K": 0.348, "150 K": 0.479, "200 K": 0.575, "250 K": 0.647, "300 K": 0.702, "400 K": 0.779, "500 K": 0.827, "600 K": 0.86}}, "dielectric_response": {"method": "Perturbation theory in r²SCAN+rVV10 by our DFT code, on a shifted 2×2×2 mesh, with the ions' part from the harmonic modes at Γ. One soft mode can dominate that part in a cell.", "known_error": "These weren't themselves checked against measurements. In 356 oxide cells both constants were a median 2% above those of a method in VASP, whose static constant erred by about 25% against measured oxides. That one was 1.6 to 1.8 times too high for five of nine films with much La or Zr, and only 0.4 to 0.6 of the four highest measured constants, those of Nb₂O₅, SrTa₂O₆, LaLuO₃ and a bismuth borate.", "electronic_dielectric_constant": 2.25, "static_dielectric_constant": 4.21, "mean_born_charges_e": {"Al": 2.7, "B": 2.19, "O": -1.59, "Si": 3.17}}, "notes_on_the_results": {"caution": ["In this cell, as last relaxed in r²SCAN+rVV10 by our DFT code, boron has only two neighbours within 2 Å at 1 of 14 sites. The learned potential's fast quench often leaves such atoms, which a real glass needn't have. In r²SCAN+rVV10, cells with them typically have a harmonic mode at 1,800 to 2,100 cm⁻¹, which cells without them lack."]}, "run_times": ["r²SCAN+rVV10 relaxation, perturbation theory with a field and Allen–Feldman sums in our DFT code (102 atoms): 369 s on 16 vCPUs (AMD EPYC)."]}